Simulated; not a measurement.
{"material": "amorphous Sm₀.₇Si₀.₃O₁.₆₅ on GaN", "family": "amorphous insulators on GaN and silicon carbide", "design": {"channel": "GaN", "host": "Sm", "guest": "Si", "share": 0.3, "nitrogen": 0}, "what": "one periodic stack of amorphous Sm₀.₇Si₀.₃O₁.₆₅ and GaN(0001), with two interfaces", "formula": "Ga120Sm28H18N120O75Si12", "method": "Quenched from the melt with the learned potential PET-MAD, and partly relaxed in r²SCAN (our DFT code) with the channel's inner planes held. The barriers use this stack's line-up, HSE06 edges for the channel, and dielectric-dependent PBE0 edges for the vibrating glass. The channel is two mirrored halves, whose backs are capped with hydrogen and face each other across a gap.", "check_against_measurements": {"summary": "Barriers for holes were compared with 18 photoemission values from three groups, mostly of simple oxides on GaN. A change of insulator within one group's values was 0.63 eV off, against 1.03 eV for predicting no change, but among the metal oxides alone it was hardly better than predicting no change. Barriers for electrons failed the same check (1.6 eV off, no better than no change), and oxynitrides, the interface's own dipole and the other properties are unchecked.", "properties": {"barrier for holes": {"bar": "missed, with an error in a change of 0.63 eV, where 0.5 was allowed and predicting no change gives 1.03", "least_change_taken_as_resolved": "0.65 eV"}}, "failed": {"barrier for electrons": "an error in a change of 1.63 eV, against a bar of 0.50 and 1.60 for predicting no change"}}, "known_limit": "Against 12 measured cases on GaN and SiC, ten of this method's conduction edges were within about 0.8 eV, as often high as low. MgO's was about 3 eV too low, and that of an oxide of Al and Ti 1.5 eV too high. So a change in the barrier for electrons between insulators was no better than predicting none. Where our DFT code holds a lanthanide's 4f shell in the core, it uses pslibrary's PAW files with an added f projector. That projector was set by agreement with VASP, so a repeat in VASP isn't wholly independent.", "caveats": ["The learned potential treated Sm as Y. DFT has Sm with its 4f shell in the core, so the edges leave out any 4f levels.", "By our own rule, a cell is partly crystallised if its cations' strongest Bragg peak is over half a perfect crystal's. Glassy ones have 0.15 to 0.4 of it, and some lie between.", "The hybrid's gaps of these glasses can miss those of real films by about 2 eV either way. Silica's is 9.9 eV against a measured 8.9 (Afanas'ev and Stesmans, 2000), and MgO's barriers on GaN are 2.3 eV for holes and 0.1 for electrons, against a measured 1.2 and 2.8 (Supardan and colleagues, 2019)."], "quench_ps": 13.8, "partly_crystallised": false, "strongest_bragg_peak_of_the_cations": 0.181, "barriers_ev": {"electrons": 1.614, "holes": 1.336}, "r2scan_gap_at_one_k_point_ev": 2.4, "largest_force_left_ev_angstrom": 0.122, "structure_from_learned_potential": {"lattice_angstrom": [[9.567, 5.524, 0.0], [-9.567, 5.524, 0.0], [0.0, 0.0, 46.016]], "sites_fractional": [["Ga", 0.0019, 0.4997, 0.6097], ["Ga", 0.166, 0.8283, 0.61], ["Ga", 0.0005, 0.9916, 0.6113], ["Ga", 0.1711, 0.3376, 0.6082], ["Ga", 0.3465, 0.6685, 0.6107], ["Ga", 0.3326, 0.1619, 0.6079], ["Ga", 0.4967, 0.4908, 0.6085], ["Ga", 0.6712, 0.8394, 0.6094], ["Ga", 0.4982, 0.9971, 0.6042], ["Ga", 0.6635, 0.3293, 0.6127], ["Ga", 0.8277, 0.6628, 0.6114], ["Ga", 0.8352, 0.1676, 0.6108], ["N", 0.1733, 0.6658, 0.597], ["N", 0.328, 0.9946, 0.5939], ["N", 0.1658, 0.1641, 0.5966], ["N", 0.3367, 0.4999, 0.5945], ["N", 0.5041, 0.833, 0.5941], ["N", 0.5005, 0.3265, 0.5951], ["N", 0.6634, 0.6658, 0.5964], ["N", 0.8397, 0.0029, 0.5961], ["N", 0.6689, 0.1674, 0.5962], ["N", 0.831, 0.4969, 0.5974], ["N", 0.9986, 0.8258, 0.5965], ["N", 0.9999, 0.3325, 0.5956], ["Ga", 0.1681, 0.6668, 0.554], ["Ga", 0.3316, 0.999, 0.5522], ["Ga", 0.1659, 0.166, 0.5536], ["Ga", 0.3339, 0.5004, 0.5528], ["Ga", 0.5004, 0.8319, 0.5524], ["Ga", 0.5008, 0.3325, 0.5531], ["Ga", 0.6665, 0.6668, 0.5538], ["Ga", 0.8344, 0.0008, 0.5537], ["Ga", 0.6684, 0.1685, 0.5534], ["Ga", 0.8326, 0.4996, 0.5543], ["Ga", 0.9997, 0.8322, 0.5538], ["Ga", 0.9996, 0.3331, 0.5533], ["N", 0.0, 0.5, 0.5394], ["N", 0.1667, 0.8333, 0.5394], ["N", 0.0, 0.0, 0.5394], ["N", 0.1667, 0.3333, 0.5394], ["N", 0.3333, 0.6667, 0.5394], ["N", 0.3333, 0.1667, 0.5394], ["N", 0.5, 0.5, 0.5394], ["N", 0.6667, 0.8333, 0.5394], ["N", 0.5, 0.0, 0.5394], ["N", 0.6667, 0.3333, 0.5394], ["N", 0.8333, 0.6667, 0.5394], ["N", 0.8333, 0.1667, 0.5394], ["Ga", 0.0, 0.5, 0.4968], ["Ga", 0.1667, 0.8333, 0.4968], ["Ga", 0.0, 0.0, 0.4968], ["Ga", 0.1667, 0.3333, 0.4968], ["Ga", 0.3333, 0.6667, 0.4968], ["Ga", 0.3333, 0.1667, 0.4968], ["Ga", 0.5, 0.5, 0.4968], ["Ga", 0.6667, 0.8333, 0.4968], ["Ga", 0.5, 0.0, 0.4968], ["Ga", 0.6667, 0.3333, 0.4968], ["Ga", 0.8333, 0.6667, 0.4968], ["Ga", 0.8333, 0.1667, 0.4968], ["N", 0.1667, 0.6667, 0.4829], ["N", 0.3333, 1.0, 0.4829], ["N", 0.1667, 0.1667, 0.4829], ["N", 0.3333, 0.5, 0.4829], ["N", 0.5, 0.8333, 0.4829], ["N", 0.5, 0.3333, 0.4829], ["N", 0.6667, 0.6667, 0.4829], ["N", 0.8333, 1.0, 0.4829], ["N", 0.6667, 0.1667, 0.4829], ["N", 0.8333, 0.5, 0.4829], ["N", 0.0, 0.8333, 0.4829], ["N", 1.0, 0.3333, 0.4829], ["Ga", 0.1667, 0.6667, 0.4404], ["Ga", 0.3333, 1.0, 0.4404], ["Ga", 0.1667, 0.1667, 0.4404], ["Ga", 0.3333, 0.5, 0.4404], ["Ga", 0.5, 0.8333, 0.4404], ["Ga", 0.5, 0.3333, 0.4404], ["Ga", 0.6667, 0.6667, 0.4404], ["Ga", 0.8333, 1.0, 0.4404], ["Ga", 0.6667, 0.1667, 0.4404], ["Ga", 0.8333, 0.5, 0.4404], ["Ga", 0.0, 0.8333, 0.4404], ["Ga", 1.0, 0.3333, 0.4404], ["N", 0.0, 0.5, 0.4265], ["N", 0.1667, 0.8333, 0.4265], ["N", 0.0, 0.0, 0.4265], ["N", 0.1667, 0.3333, 0.4265], ["N", 0.3333, 0.6667, 0.4265], ["N", 0.3333, 0.1667, 0.4265], ["N", 0.5, 0.5, 0.4265], ["N", 0.6667, 0.8333, 0.4265], ["N", 0.5, 0.0, 0.4265], ["N", 0.6667, 0.3333, 0.4265], ["N", 0.8333, 0.6667, 0.4265], ["N", 0.8333, 0.1667, 0.4265], ["Ga", 0.0, 0.5, 0.384], ["Ga", 0.1667, 0.8333, 0.384], ["Ga", 0.0, 0.0, 0.384], ["Ga", 0.1667, 0.3333, 0.384], ["Ga", 0.3333, 0.6667, 0.384], ["Ga", 0.3333, 0.1667, 0.384], ["Ga", 0.5, 0.5, 0.384], ["Ga", 0.6667, 0.8333, 0.384], ["Ga", 0.5, 0.0, 0.384], ["Ga", 0.6667, 0.3333, 0.384], ["Ga", 0.8333, 0.6667, 0.384], ["Ga", 0.8333, 0.1667, 0.384], ["N", 0.1667, 0.6667, 0.3701], ["N", 0.3333, 1.0, 0.3701], ["N", 0.1667, 0.1667, 0.3701], ["N", 0.3333, 0.5, 0.3701], ["N", 0.5, 0.8333, 0.3701], ["N", 0.5, 0.3333, 0.3701], ["N", 0.6667, 0.6667, 0.3701], ["N", 0.8333, 1.0, 0.3701], ["N", 0.6667, 0.1667, 0.3701], ["N", 0.8333, 0.5, 0.3701], ["N", 0.0, 0.8333, 0.3701], ["N", 1.0, 0.3333, 0.3701], ["H", 0.3333, 1.0, 0.3479], ["H", 0.1667, 0.1667, 0.3479], ["H", 0.3333, 0.5, 0.3479], ["H", 0.5, 0.8333, 0.3479], ["H", 0.6667, 0.6667, 0.3479], ["H", 0.6667, 0.1667, 0.3479], ["H", 0.8333, 0.5, 0.3479], ["H", 0.0, 0.8333, 0.3479], ["H", 1.0, 0.3333, 0.3479], ["Ga", 0.9999, 0.5047, 0.0006], ["Ga", 0.1668, 0.8382, 0.0023], ["Ga", 0.0008, 0.9997, 0.9971], ["Ga", 0.1691, 0.3331, 0.9957], ["Ga", 0.3282, 0.6649, 0.0017], ["Ga", 0.3375, 0.1678, 0.0018], ["Ga", 0.5014, 0.4996, 0.0008], ["Ga", 0.6645, 0.8292, 0.9988], ["Ga", 0.4969, 0.9942, 0.9984], ["Ga", 0.6644, 0.3325, 0.9994], ["Ga", 0.8341, 0.669, 0.9991], ["Ga", 0.8319, 0.1658, 0.0065], ["N", 0.164, 0.667, 0.0156], ["N", 0.3367, 1.0, 0.015], ["N", 0.1655, 0.1673, 0.0127], ["N", 0.3305, 0.4979, 0.013], ["N", 0.4988, 0.8301, 0.0137], ["N", 0.503, 0.3351, 0.0152], ["N", 0.668, 0.6675, 0.0143], ["N", 0.833, 0.9985, 0.013], ["N", 0.6637, 0.164, 0.0137], ["N", 0.8319, 0.4996, 0.0135], ["N", 0.9983, 0.836, 0.0141], ["N", 0.0015, 0.3353, 0.0121], ["Ga", 0.1665, 0.6671, 0.0572], ["Ga", 0.3341, 1.0, 0.0568], ["Ga", 0.166, 0.1666, 0.0553], ["Ga", 0.333, 0.4991, 0.0559], ["Ga", 0.5003, 0.8333, 0.0561], ["Ga", 0.5006, 0.3339, 0.0568], ["Ga", 0.667, 0.6666, 0.0562], ["Ga", 0.8336, 0.9977, 0.0565], ["Ga", 0.6644, 0.1663, 0.0567], ["Ga", 0.8329, 0.5003, 0.056], ["Ga", 0.9995, 0.8338, 0.0562], ["Ga", 0.0026, 0.3353, 0.0563], ["N", 0.0, 0.5, 0.0703], ["N", 0.1667, 0.8333, 0.0703], ["N", 0.0, 0.0, 0.0703], ["N", 0.1667, 0.3333, 0.0703], ["N", 0.3333, 0.6667, 0.0703], ["N", 0.3333, 0.1667, 0.0703], ["N", 0.5, 0.5, 0.0703], ["N", 0.6667, 0.8333, 0.0703], ["N", 0.5, 0.0, 0.0703], ["N", 0.6667, 0.3333, 0.0703], ["N", 0.8333, 0.6667, 0.0703], ["N", 0.8333, 0.1667, 0.0703], ["Ga", 0.0, 0.5, 0.1129], ["Ga", 0.1667, 0.8333, 0.1129], ["Ga", 0.0, 0.0, 0.1129], ["Ga", 0.1667, 0.3333, 0.1129], ["Ga", 0.3333, 0.6667, 0.1129], ["Ga", 0.3333, 0.1667, 0.1129], ["Ga", 0.5, 0.5, 0.1129], ["Ga", 0.6667, 0.8333, 0.1129], ["Ga", 0.5, 0.0, 0.1129], ["Ga", 0.6667, 0.3333, 0.1129], ["Ga", 0.8333, 0.6667, 0.1129], ["Ga", 0.8333, 0.1667, 0.1129], ["N", 0.1667, 0.6667, 0.1268], ["N", 0.3333, 1.0, 0.1268], ["N", 0.1667, 0.1667, 0.1268], ["N", 0.3333, 0.5, 0.1268], ["N", 0.5, 0.8333, 0.1268], ["N", 0.5, 0.3333, 0.1268], ["N", 0.6667, 0.6667, 0.1268], ["N", 0.8333, 1.0, 0.1268], ["N", 0.6667, 0.1667, 0.1268], ["N", 0.8333, 0.5, 0.1268], ["N", 0.0, 0.8333, 0.1268], ["N", 1.0, 0.3333, 0.1268], ["Ga", 0.1667, 0.6667, 0.1693], ["Ga", 0.3333, 1.0, 0.1693], ["Ga", 0.1667, 0.1667, 0.1693], ["Ga", 0.3333, 0.5, 0.1693], ["Ga", 0.5, 0.8333, 0.1693], ["Ga", 0.5, 0.3333, 0.1693], ["Ga", 0.6667, 0.6667, 0.1693], ["Ga", 0.8333, 1.0, 0.1693], ["Ga", 0.6667, 0.1667, 0.1693], ["Ga", 0.8333, 0.5, 0.1693], ["Ga", 0.0, 0.8333, 0.1693], ["Ga", 1.0, 0.3333, 0.1693], ["N", 0.0, 0.5, 0.1832], ["N", 0.1667, 0.8333, 0.1832], ["N", 0.0, 0.0, 0.1832], ["N", 0.1667, 0.3333, 0.1832], ["N", 0.3333, 0.6667, 0.1832], ["N", 0.3333, 0.1667, 0.1832], ["N", 0.5, 0.5, 0.1832], ["N", 0.6667, 0.8333, 0.1832], ["N", 0.5, 0.0, 0.1832], ["N", 0.6667, 0.3333, 0.1832], ["N", 0.8333, 0.6667, 0.1832], ["N", 0.8333, 0.1667, 0.1832], ["Ga", 0.0, 0.5, 0.2258], ["Ga", 0.1667, 0.8333, 0.2258], ["Ga", 0.0, 0.0, 0.2258], ["Ga", 0.1667, 0.3333, 0.2258], ["Ga", 0.3333, 0.6667, 0.2258], ["Ga", 0.3333, 0.1667, 0.2258], ["Ga", 0.5, 0.5, 0.2258], ["Ga", 0.6667, 0.8333, 0.2258], ["Ga", 0.5, 0.0, 0.2258], ["Ga", 0.6667, 0.3333, 0.2258], ["Ga", 0.8333, 0.6667, 0.2258], ["Ga", 0.8333, 0.1667, 0.2258], ["N", 0.1667, 0.6667, 0.2397], ["N", 0.3333, 1.0, 0.2397], ["N", 0.1667, 0.1667, 0.2397], ["N", 0.3333, 0.5, 0.2397], ["N", 0.5, 0.8333, 0.2397], ["N", 0.5, 0.3333, 0.2397], ["N", 0.6667, 0.6667, 0.2397], ["N", 0.8333, 1.0, 0.2397], ["N", 0.6667, 0.1667, 0.2397], ["N", 0.8333, 0.5, 0.2397], ["N", 0.0, 0.8333, 0.2397], ["N", 1.0, 0.3333, 0.2397], ["H", 0.3333, 1.0, 0.2618], ["H", 0.1667, 0.1667, 0.2618], ["H", 0.3333, 0.5, 0.2618], ["H", 0.5, 0.8333, 0.2618], ["H", 0.6667, 0.6667, 0.2618], ["H", 0.6667, 0.1667, 0.2618], ["H", 0.8333, 0.5, 0.2618], ["H", 0.0, 0.8333, 0.2618], ["H", 1.0, 0.3333, 0.2618], ["Sm", 0.195, 0.1514, 0.9343], ["Sm", 0.5688, 0.4179, 0.8733], ["O", 0.6542, 0.3174, 0.6533], ["O", 0.4614, 0.5178, 0.7055], ["Sm", 0.8275, 0.8233, 0.93], ["O", 0.6277, 0.3301, 0.7178], ["O", 0.0613, 0.3449, 0.702], ["O", 0.219, 0.1126, 0.8592], ["Sm", 0.4899, 0.7984, 0.9328], ["Sm", 0.6051, 0.6599, 0.6689], ["Sm", 0.5347, 0.477, 0.8037], ["O", 0.4694, 0.2808, 0.8335], ["Sm", 0.3686, 0.8785, 0.7308], ["Si", 0.7939, 0.2757, 0.8903], ["Sm", 0.4681, 0.308, 0.6802], ["O", 0.3034, 0.8365, 0.7791], ["O", 0.0036, 0.6704, 0.7673], ["O", 0.1743, 0.6906, 0.9147], ["Sm", 0.0256, 0.1708, 0.6697], ["O", 0.3591, 0.9993, 0.8353], ["O", 0.1783, 0.3569, 0.6478], ["O", 0.6636, 0.8228, 0.9592], ["O", 0.1192, 0.2325, 0.8963], ["O", 0.9365, 0.148, 0.7886], ["Si", 0.769, 0.3351, 0.7901], ["O", 0.5048, 0.9831, 0.9588], ["O", 0.7435, 0.1136, 0.8965], ["O", 0.5129, 0.4958, 0.962], ["O", 0.0143, 0.506, 0.6498], ["O", 0.1678, 0.8287, 0.9626], ["O", 0.4005, 0.5678, 0.9186], ["O", 0.0611, 0.7646, 0.8377], ["Sm", 0.9546, 0.7927, 0.6838], ["O", 0.2422, 0.2043, 0.6999], ["O", 0.1272, 0.2864, 0.8408], ["O", 0.5351, 0.0792, 0.7509], ["O", 0.4672, 0.9767, 0.6439], ["O", 0.2894, 0.0415, 0.911], ["O", 0.9485, 0.0359, 0.8559], ["Sm", 0.1666, 0.2681, 0.7921], ["O", 0.3016, 0.6413, 0.734], ["Sm", 0.2664, 0.3961, 0.7294], ["Si", 0.1016, 0.1608, 0.8649], ["Si", 0.6289, 0.9601, 0.8818], ["O", 0.7471, 0.713, 0.7103], ["O", 0.3949, 0.4743, 0.846], ["O", 0.1301, 0.9318, 0.722], ["Sm", 0.5588, 0.702, 0.7368], ["O", 0.6359, 0.9712, 0.8463], ["O", 0.3564, 0.1683, 0.9631], ["Sm", 0.1991, 0.8727, 0.8841], ["Sm", 0.8477, 0.14, 0.8294], ["O", 0.6893, 0.4222, 0.7851], ["O", 0.6765, 0.8641, 0.6493], ["Sm", 0.8047, 0.5743, 0.7426], ["O", 0.3446, 0.1319, 0.6483], ["O", 0.9689, 0.043, 0.7106], ["O", 0.2351, 0.1052, 0.8031], ["O", 0.3995, 0.0146, 0.6926], ["Sm", 0.1058, 0.8625, 0.793], ["Sm", 0.8714, 0.7828, 0.8522], ["Si", 0.7292, 0.7835, 0.7952], ["Sm", 0.8093, 0.4939, 0.9336], ["O", 0.9224, 0.3902, 0.9099], ["O", 0.4254, 0.3406, 0.9128], ["O", 0.2931, 0.6704, 0.9614], ["O", 0.9238, 0.4278, 0.804], ["O", 0.5505, 0.8622, 0.7118], ["O", 0.4954, 0.4588, 0.6478], ["O", 0.1023, 0.3802, 0.7597], ["Sm", 0.1575, 0.4475, 0.9169], ["O", 0.1745, 0.5145, 0.869], ["O", 0.804, 0.6696, 0.6508], ["O", 0.4778, 0.9256, 0.8954], ["O", 0.3829, 0.6643, 0.6499], ["O", 0.1895, 0.8508, 0.6522], ["O", 0.8411, 0.6717, 0.9593], ["Sm", 0.4919, 0.1412, 0.9323], ["O", 0.9189, 0.5836, 0.7033], ["O", 0.2186, 0.5214, 0.8132], ["O", 0.6645, 0.6913, 0.8249], ["O", 0.1652, 0.3278, 0.9557], ["Si", 0.2461, 0.4681, 0.844], ["O", 0.6528, 0.5738, 0.9123], ["Sm", 0.631, 0.0014, 0.6745], ["O", 0.9958, 0.9969, 0.9569], ["Si", 0.127, 0.0756, 0.7211], ["O", 0.7938, 0.3032, 0.7554], ["O", 0.6628, 0.303, 0.8977], ["O", 0.3793, 0.4329, 0.7717], ["Si", 0.6542, 0.2122, 0.7333], ["O", 0.6711, 0.8535, 0.8975], ["Si", 0.4932, 0.4956, 0.9279], ["Sm", 0.9285, 0.1906, 0.7425], ["O", 0.6852, 0.1817, 0.8052], ["O", 0.7893, 0.5496, 0.8577], ["Si", 0.1622, 0.6926, 0.9498], ["O", 0.8978, 0.859, 0.8013], ["O", 0.6836, 0.6592, 0.7701], ["O", 0.6751, 0.3225, 0.9597], ["O", 0.7414, 0.1744, 0.7092], ["Si", 0.3404, 0.9887, 0.6597], ["Sm", 0.1505, 0.585, 0.7732], ["Sm", 0.5062, 0.9676, 0.8045], ["O", 0.0213, 0.5434, 0.9597], ["Si", 0.3284, 0.1279, 0.8322], ["O", 0.6446, 0.8632, 0.7845], ["Sm", 0.8405, 0.3849, 0.6795], ["Sm", 0.1953, 0.5324, 0.6726], ["O", 0.0065, 0.9802, 0.6512], ["Sm", 0.9734, 0.53, 0.8462], ["O", 0.8359, 0.1736, 0.652], ["O", 0.1445, 0.1653, 0.7503], ["O", 0.9778, 0.8262, 0.8948], ["O", 0.8474, 0.3049, 0.8572]]}, "structure_after_r2scan": {"lattice_angstrom": [[9.567, 5.524, 0.0], [-9.567, 5.524, 0.0], [0.0, 0.0, 46.016]], "sites_fractional": [["Ga", 0.0009, 0.5011, 0.6091], ["Ga", 0.1653, 0.829, 0.6098], ["Ga", 0.0005, 0.9923, 0.6098], ["Ga", 0.1725, 0.3428, 0.609], ["Ga", 0.3469, 0.6705, 0.6102], ["Ga", 0.3314, 0.1646, 0.6066], ["Ga", 0.4972, 0.4917, 0.6076], ["Ga", 0.6722, 0.8423, 0.6084], ["Ga", 0.4962, 0.998, 0.6031], ["Ga", 0.6629, 0.3289, 0.6121], ["Ga", 0.8274, 0.663, 0.6113], ["Ga", 0.8344, 0.1688, 0.6101], ["N", 0.1737, 0.6675, 0.5967], ["N", 0.3255, 0.9954, 0.5933], ["N", 0.1651, 0.1682, 0.5963], ["N", 0.3373, 0.5023, 0.5943], ["N", 0.5043, 0.8348, 0.5936], ["N", 0.5008, 0.3273, 0.5945], ["N", 0.6639, 0.6676, 0.5961], ["N", 0.8406, 0.0053, 0.5953], ["N", 0.6679, 0.1672, 0.5955], ["N", 0.8297, 0.4972, 0.5969], ["N", 0.9984, 0.8254, 0.596], ["N", 0.0004, 0.3345, 0.5955], ["Ga", 0.1682, 0.6671, 0.5539], ["Ga", 0.331, 0.999, 0.5518], ["Ga", 0.1657, 0.167, 0.5536], ["Ga", 0.3337, 0.5004, 0.5528], ["Ga", 0.5003, 0.8319, 0.5522], ["Ga", 0.5011, 0.3327, 0.5528], ["Ga", 0.6667, 0.6671, 0.5537], ["Ga", 0.8345, 0.0013, 0.5533], ["Ga", 0.6686, 0.1688, 0.5532], ["Ga", 0.8323, 0.4996, 0.5542], ["Ga", 0.9996, 0.8318, 0.5536], ["Ga", 0.9999, 0.3333, 0.5534], ["N", 0.0, 0.5, 0.5394], ["N", 0.1667, 0.8333, 0.5394], ["N", 0.0, 0.0, 0.5394], ["N", 0.1667, 0.3333, 0.5394], ["N", 0.3333, 0.6667, 0.5394], ["N", 0.3333, 0.1667, 0.5394], ["N", 0.5, 0.5, 0.5394], ["N", 0.6667, 0.8333, 0.5394], ["N", 0.5, 0.0, 0.5394], ["N", 0.6667, 0.3333, 0.5394], ["N", 0.8333, 0.6667, 0.5394], ["N", 0.8333, 0.1667, 0.5394], ["Ga", 0.0, 0.5, 0.4968], ["Ga", 0.1667, 0.8333, 0.4968], ["Ga", 0.0, 0.0, 0.4968], ["Ga", 0.1667, 0.3333, 0.4968], ["Ga", 0.3333, 0.6667, 0.4968], ["Ga", 0.3333, 0.1667, 0.4968], ["Ga", 0.5, 0.5, 0.4968], ["Ga", 0.6667, 0.8333, 0.4968], ["Ga", 0.5, 0.0, 0.4968], ["Ga", 0.6667, 0.3333, 0.4968], ["Ga", 0.8333, 0.6667, 0.4968], ["Ga", 0.8333, 0.1667, 0.4968], ["N", 0.1667, 0.6667, 0.4829], ["N", 0.3333, 1.0, 0.4829], ["N", 0.1667, 0.1667, 0.4829], ["N", 0.3333, 0.5, 0.4829], ["N", 0.5, 0.8333, 0.4829], ["N", 0.5, 0.3333, 0.4829], ["N", 0.6667, 0.6667, 0.4829], ["N", 0.8333, 1.0, 0.4829], ["N", 0.6667, 0.1667, 0.4829], ["N", 0.8333, 0.5, 0.4829], ["N", 0.0, 0.8333, 0.4829], ["N", 1.0, 0.3333, 0.4829], ["Ga", 0.1667, 0.6667, 0.4404], ["Ga", 0.3333, 1.0, 0.4404], ["Ga", 0.1667, 0.1667, 0.4404], ["Ga", 0.3333, 0.5, 0.4404], ["Ga", 0.5, 0.8333, 0.4404], ["Ga", 0.5, 0.3333, 0.4404], ["Ga", 0.6667, 0.6667, 0.4404], ["Ga", 0.8333, 1.0, 0.4404], ["Ga", 0.6667, 0.1667, 0.4404], ["Ga", 0.8333, 0.5, 0.4404], ["Ga", 0.0, 0.8333, 0.4404], ["Ga", 1.0, 0.3333, 0.4404], ["N", 0.0, 0.5, 0.4265], ["N", 0.1667, 0.8333, 0.4265], ["N", 0.0, 0.0, 0.4265], ["N", 0.1667, 0.3333, 0.4265], ["N", 0.3333, 0.6667, 0.4265], ["N", 0.3333, 0.1667, 0.4265], ["N", 0.5, 0.5, 0.4265], ["N", 0.6667, 0.8333, 0.4265], ["N", 0.5, 0.0, 0.4265], ["N", 0.6667, 0.3333, 0.4265], ["N", 0.8333, 0.6667, 0.4265], ["N", 0.8333, 0.1667, 0.4265], ["Ga", 0.0, 0.5, 0.384], ["Ga", 0.1667, 0.8333, 0.384], ["Ga", 0.0, 0.0, 0.384], ["Ga", 0.1667, 0.3333, 0.384], ["Ga", 0.3333, 0.6667, 0.384], ["Ga", 0.3333, 0.1667, 0.384], ["Ga", 0.5, 0.5, 0.384], ["Ga", 0.6667, 0.8333, 0.384], ["Ga", 0.5, 0.0, 0.384], ["Ga", 0.6667, 0.3333, 0.384], ["Ga", 0.8333, 0.6667, 0.384], ["Ga", 0.8333, 0.1667, 0.384], ["N", 0.1667, 0.6667, 0.3701], ["N", 0.3333, 1.0, 0.3701], ["N", 0.1667, 0.1667, 0.3701], ["N", 0.3333, 0.5, 0.3701], ["N", 0.5, 0.8333, 0.3701], ["N", 0.5, 0.3333, 0.3701], ["N", 0.6667, 0.6667, 0.3701], ["N", 0.8333, 1.0, 0.3701], ["N", 0.6667, 0.1667, 0.3701], ["N", 0.8333, 0.5, 0.3701], ["N", 0.0, 0.8333, 0.3701], ["N", 1.0, 0.3333, 0.3701], ["H", 0.3333, 1.0, 0.3479], ["H", 0.1667, 0.1667, 0.3479], ["H", 0.3333, 0.5, 0.3479], ["H", 0.5, 0.8333, 0.3479], ["H", 0.6667, 0.6667, 0.3479], ["H", 0.6667, 0.1667, 0.3479], ["H", 0.8333, 0.5, 0.3479], ["H", 0.0, 0.8333, 0.3479], ["H", 1.0, 0.3333, 0.3479], ["Ga", 0.9991, 0.5052, 0.0007], ["Ga", 0.1665, 0.8395, 0.0029], ["Ga", 0.9998, 0.0011, 0.9989], ["Ga", 0.1692, 0.3336, 0.9972], ["Ga", 0.3275, 0.665, 0.0028], ["Ga", 0.3385, 0.169, 0.0024], ["Ga", 0.5014, 0.5011, 0.0017], ["Ga", 0.6639, 0.8307, 0.9999], ["Ga", 0.4969, 0.9957, 0.9994], ["Ga", 0.6657, 0.3355, 0.9991], ["Ga", 0.8341, 0.6705, 0.9998], ["Ga", 0.8315, 0.167, 0.0065], ["N", 0.163, 0.6679, 0.0159], ["N", 0.3363, 0.0006, 0.0155], ["N", 0.1666, 0.168, 0.0136], ["N", 0.3309, 0.4991, 0.0139], ["N", 0.4978, 0.8306, 0.0144], ["N", 0.5041, 0.3367, 0.0153], ["N", 0.6682, 0.6687, 0.0148], ["N", 0.8322, 0.0002, 0.0139], ["N", 0.664, 0.1663, 0.0139], ["N", 0.8326, 0.5014, 0.0138], ["N", 0.9987, 0.837, 0.0148], ["N", 0.0011, 0.3364, 0.0125], ["Ga", 0.1662, 0.6671, 0.0574], ["Ga", 0.334, 0.0001, 0.057], ["Ga", 0.1664, 0.1668, 0.0558], ["Ga", 0.333, 0.4993, 0.0563], ["Ga", 0.5001, 0.8333, 0.0564], ["Ga", 0.501, 0.334, 0.0569], ["Ga", 0.6672, 0.6669, 0.0565], ["Ga", 0.8334, 0.9982, 0.0568], ["Ga", 0.6643, 0.1667, 0.0567], ["Ga", 0.8328, 0.5004, 0.0561], ["Ga", 0.9993, 0.8337, 0.0566], ["Ga", 0.0024, 0.3355, 0.0564], ["N", 0.0, 0.5, 0.0703], ["N", 0.1667, 0.8333, 0.0703], ["N", 0.0, 0.0, 0.0703], ["N", 0.1667, 0.3333, 0.0703], ["N", 0.3333, 0.6667, 0.0703], ["N", 0.3333, 0.1667, 0.0703], ["N", 0.5, 0.5, 0.0703], ["N", 0.6667, 0.8333, 0.0703], ["N", 0.5, 0.0, 0.0703], ["N", 0.6667, 0.3333, 0.0703], ["N", 0.8333, 0.6667, 0.0703], ["N", 0.8333, 0.1667, 0.0703], ["Ga", 0.0, 0.5, 0.1129], ["Ga", 0.1667, 0.8333, 0.1129], ["Ga", 0.0, 0.0, 0.1129], ["Ga", 0.1667, 0.3333, 0.1129], ["Ga", 0.3333, 0.6667, 0.1129], ["Ga", 0.3333, 0.1667, 0.1129], ["Ga", 0.5, 0.5, 0.1129], ["Ga", 0.6667, 0.8333, 0.1129], ["Ga", 0.5, 0.0, 0.1129], ["Ga", 0.6667, 0.3333, 0.1129], ["Ga", 0.8333, 0.6667, 0.1129], ["Ga", 0.8333, 0.1667, 0.1129], ["N", 0.1667, 0.6667, 0.1268], ["N", 0.3333, 1.0, 0.1268], ["N", 0.1667, 0.1667, 0.1268], ["N", 0.3333, 0.5, 0.1268], ["N", 0.5, 0.8333, 0.1268], ["N", 0.5, 0.3333, 0.1268], ["N", 0.6667, 0.6667, 0.1268], ["N", 0.8333, 1.0, 0.1268], ["N", 0.6667, 0.1667, 0.1268], ["N", 0.8333, 0.5, 0.1268], ["N", 0.0, 0.8333, 0.1268], ["N", 1.0, 0.3333, 0.1268], ["Ga", 0.1667, 0.6667, 0.1693], ["Ga", 0.3333, 1.0, 0.1693], ["Ga", 0.1667, 0.1667, 0.1693], ["Ga", 0.3333, 0.5, 0.1693], ["Ga", 0.5, 0.8333, 0.1693], ["Ga", 0.5, 0.3333, 0.1693], ["Ga", 0.6667, 0.6667, 0.1693], ["Ga", 0.8333, 1.0, 0.1693], ["Ga", 0.6667, 0.1667, 0.1693], ["Ga", 0.8333, 0.5, 0.1693], ["Ga", 0.0, 0.8333, 0.1693], ["Ga", 1.0, 0.3333, 0.1693], ["N", 0.0, 0.5, 0.1832], ["N", 0.1667, 0.8333, 0.1832], ["N", 0.0, 0.0, 0.1832], ["N", 0.1667, 0.3333, 0.1832], ["N", 0.3333, 0.6667, 0.1832], ["N", 0.3333, 0.1667, 0.1832], ["N", 0.5, 0.5, 0.1832], ["N", 0.6667, 0.8333, 0.1832], ["N", 0.5, 0.0, 0.1832], ["N", 0.6667, 0.3333, 0.1832], ["N", 0.8333, 0.6667, 0.1832], ["N", 0.8333, 0.1667, 0.1832], ["Ga", 0.0, 0.5, 0.2258], ["Ga", 0.1667, 0.8333, 0.2258], ["Ga", 0.0, 0.0, 0.2258], ["Ga", 0.1667, 0.3333, 0.2258], ["Ga", 0.3333, 0.6667, 0.2258], ["Ga", 0.3333, 0.1667, 0.2258], ["Ga", 0.5, 0.5, 0.2258], ["Ga", 0.6667, 0.8333, 0.2258], ["Ga", 0.5, 0.0, 0.2258], ["Ga", 0.6667, 0.3333, 0.2258], ["Ga", 0.8333, 0.6667, 0.2258], ["Ga", 0.8333, 0.1667, 0.2258], ["N", 0.1667, 0.6667, 0.2397], ["N", 0.3333, 1.0, 0.2397], ["N", 0.1667, 0.1667, 0.2397], ["N", 0.3333, 0.5, 0.2397], ["N", 0.5, 0.8333, 0.2397], ["N", 0.5, 0.3333, 0.2397], ["N", 0.6667, 0.6667, 0.2397], ["N", 0.8333, 1.0, 0.2397], ["N", 0.6667, 0.1667, 0.2397], ["N", 0.8333, 0.5, 0.2397], ["N", 0.0, 0.8333, 0.2397], ["N", 1.0, 0.3333, 0.2397], ["H", 0.3333, 1.0, 0.2618], ["H", 0.1667, 0.1667, 0.2618], ["H", 0.3333, 0.5, 0.2618], ["H", 0.5, 0.8333, 0.2618], ["H", 0.6667, 0.6667, 0.2618], ["H", 0.6667, 0.1667, 0.2618], ["H", 0.8333, 0.5, 0.2618], ["H", 0.0, 0.8333, 0.2618], ["H", 1.0, 0.3333, 0.2618], ["Sm", 0.1915, 0.1462, 0.935], ["Sm", 0.5697, 0.4254, 0.8729], ["O", 0.6507, 0.3098, 0.6524], ["O", 0.4604, 0.5144, 0.7048], ["Sm", 0.8285, 0.8312, 0.9305], ["O", 0.63, 0.3332, 0.718], ["O", 0.0386, 0.3364, 0.7011], ["O", 0.223, 0.1298, 0.8581], ["Sm", 0.4848, 0.7976, 0.9333], ["Sm", 0.6003, 0.6629, 0.6682], ["Sm", 0.5267, 0.4803, 0.8025], ["O", 0.4772, 0.2844, 0.8333], ["Sm", 0.3455, 0.8817, 0.7292], ["Si", 0.7919, 0.2773, 0.8885], ["Sm", 0.4681, 0.3075, 0.6804], ["O", 0.2938, 0.8322, 0.7779], ["O", 0.9924, 0.6812, 0.7671], ["O", 0.1803, 0.6937, 0.916], ["Sm", 0.0264, 0.1696, 0.6682], ["O", 0.3484, 0.0018, 0.835], ["O", 0.1818, 0.3695, 0.6485], ["O", 0.6624, 0.8278, 0.9606], ["O", 0.1244, 0.2418, 0.8973], ["O", 0.9353, 0.1501, 0.789], ["Si", 0.7637, 0.3374, 0.7902], ["O", 0.5048, 0.9839, 0.9602], ["O", 0.743, 0.1144, 0.8942], ["O", 0.5112, 0.5017, 0.9631], ["O", 0.0105, 0.5155, 0.6487], ["O", 0.1688, 0.8309, 0.9632], ["O", 0.3995, 0.5656, 0.9186], ["O", 0.0617, 0.7738, 0.8373], ["Sm", 0.9543, 0.7985, 0.6838], ["O", 0.238, 0.1992, 0.6995], ["O", 0.1132, 0.2916, 0.8426], ["O", 0.5254, 0.0829, 0.7515], ["O", 0.4578, 0.9775, 0.6422], ["O", 0.2961, 0.0516, 0.9092], ["O", 0.9506, 0.0386, 0.8594], ["Sm", 0.1654, 0.2848, 0.7927], ["O", 0.2661, 0.6356, 0.7263], ["Sm", 0.2521, 0.3958, 0.7263], ["Si", 0.1026, 0.1699, 0.866], ["Si", 0.6205, 0.9594, 0.8815], ["O", 0.7416, 0.7122, 0.7107], ["O", 0.381, 0.4686, 0.8433], ["O", 0.1569, 0.9442, 0.7274], ["Sm", 0.5468, 0.6954, 0.738], ["O", 0.6189, 0.961, 0.8463], ["O", 0.3596, 0.1685, 0.964], ["Sm", 0.2142, 0.8763, 0.8826], ["Sm", 0.8387, 0.1285, 0.8304], ["O", 0.6787, 0.4185, 0.7843], ["O", 0.6827, 0.8734, 0.6479], ["Sm", 0.794, 0.5724, 0.7418], ["O", 0.3336, 0.1333, 0.6466], ["O", 0.9738, 0.0216, 0.7097], ["O", 0.2493, 0.1288, 0.8017], ["O", 0.403, 0.0349, 0.6906], ["Sm", 0.1063, 0.8786, 0.792], ["Sm", 0.8749, 0.7894, 0.8544], ["Si", 0.7273, 0.7897, 0.7974], ["Sm", 0.8146, 0.5056, 0.931], ["O", 0.9215, 0.3896, 0.908], ["O", 0.4335, 0.3447, 0.9141], ["O", 0.2886, 0.6658, 0.9628], ["O", 0.9185, 0.439, 0.8027], ["O", 0.5376, 0.8594, 0.7118], ["O", 0.4937, 0.4585, 0.6464], ["O", 0.0887, 0.3771, 0.7585], ["Sm", 0.155, 0.45, 0.9193], ["O", 0.1824, 0.5299, 0.8699], ["O", 0.8024, 0.6665, 0.6505], ["O", 0.4736, 0.9337, 0.8958], ["O", 0.3855, 0.674, 0.6493], ["O", 0.188, 0.8514, 0.6526], ["O", 0.8441, 0.6778, 0.9605], ["Sm", 0.4991, 0.1453, 0.9317], ["O", 0.9305, 0.5907, 0.7036], ["O", 0.2005, 0.5205, 0.8139], ["O", 0.6613, 0.6898, 0.8263], ["O", 0.165, 0.3271, 0.9577], ["Si", 0.2371, 0.4714, 0.8443], ["O", 0.6535, 0.5843, 0.9136], ["Sm", 0.6222, 0.003, 0.6737], ["O", 0.992, 0.0004, 0.9593], ["Si", 0.1332, 0.075, 0.7222], ["O", 0.7887, 0.302, 0.7558], ["O", 0.6619, 0.3031, 0.8966], ["O", 0.3828, 0.4721, 0.7683], ["Si", 0.6491, 0.212, 0.7341], ["O", 0.6628, 0.8533, 0.8969], ["Si", 0.4948, 0.4989, 0.9289], ["Sm", 0.915, 0.1753, 0.7419], ["O", 0.6823, 0.1865, 0.8056], ["O", 0.8019, 0.5565, 0.8634], ["Si", 0.1624, 0.694, 0.9508], ["O", 0.8944, 0.8753, 0.8039], ["O", 0.6885, 0.672, 0.7715], ["O", 0.6832, 0.3316, 0.9597], ["O", 0.7308, 0.1666, 0.7105], ["Si", 0.3364, 0.9954, 0.6584], ["Sm", 0.1314, 0.5857, 0.7712], ["Sm", 0.4998, 0.9687, 0.8029], ["O", 0.0211, 0.544, 0.9598], ["Si", 0.3309, 0.1388, 0.8318], ["O", 0.6437, 0.8711, 0.7873], ["Sm", 0.8422, 0.3821, 0.6802], ["Sm", 0.1942, 0.5574, 0.6746], ["O", 0.006, 0.9751, 0.6491], ["Sm", 0.9852, 0.5376, 0.8467], ["O", 0.8353, 0.1785, 0.6509], ["O", 0.1402, 0.1685, 0.75], ["O", 0.9907, 0.8349, 0.8971], ["O", 0.8408, 0.3063, 0.8553]]}, "definitions": "The barrier for holes is the channel's valence edge less the insulator's, and that for electrons is the insulator's conduction edge less the channel's. By our own rule, the glass's valence edge passes over one filled level for every 20 anions, which in oxides usually puts it 0.2 to 0.7 eV under the highest, and with nitrogen can put it further. Its conduction edge passes over up to as many empty levels that are spread over fewer than ten atoms.", "run_times": ["r²SCAN and HSE06 on the channel's crystal in our DFT code (4 atoms): 11 s on 16 vCPUs (Intel Xeon).", "melt, quench and vibrations of the glass with PET-MAD, 6 runs (98 atoms): 965 to 2,039 s each on 4 vCPUs (AMD EPYC, Intel Xeon).", "r²SCAN relaxation of the glass in our DFT code, 6 runs (98 atoms): 148 to 1,023 s each on 16 vCPUs (Intel Xeon).", "levels of the glass in our DFT code, once with HSE06 and twice with dielectric-dependent PBE0, 6 runs (98 atoms): 251 to 638 s each on 16 vCPUs (Intel Xeon).", "melt and quench of the insulator on the channel with PET-MAD, 10 runs (283 atoms): 1,147 to 3,467 s each on 16 vCPUs (AMD EPYC).", "r²SCAN relaxation of the stack in our DFT code, 10 runs (373 atoms): 385 to 1,475 s each on 16 vCPUs (AMD EPYC, Intel Xeon)."]}